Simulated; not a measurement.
{"formula": "FeNiPt", "space_group": "Cc", "property": "relaxed structure and formation energy", "method": {"name": "r²SCAN", "program": "dft", "known_error": "On magnetic metals in our tests, it missed measured formation enthalpies by 0.08 eV per atom and volumes by 2% on average. Its competing phases and elements may have used any of our builds. Put on one zero, their energies agreed within 0.13 meV per atom in nine of ten, but about one magnetic run in fifty ended in another state."}, "notes": ["A learned potential took the relaxation's first steps, and DFT finished it. No distortion of lower symmetry was looked for, except any that an order of spins or orbitals brings, so the crystal may be unstable against one.", "The values with spin–orbit coupling rest on a further run, with no atom moved and the spins started along c. All the others leave it out.", "The hull is built from a list of measured and predicted phases of these elements, in the same method. Most of those were relaxed by a learned potential and then loosely by DFT, which in a few left the potential's cell as it was.", "In our tests the cohesive energies of 22 transition metals missed by 0.4 eV per atom on average, and a compound carries its elements' errors in proportion.", "The states at the Fermi level are averaged over about 0.1 eV.", "The formation energy is relative to ferromagnetic bcc Fe, ferromagnetic fcc Ni and fcc Pt.", "Our list of phases has no other structure of this formula, so none was compared.", "r²SCAN puts the magnetic metals Cr, Fe and Co too low in energy beside many of their compounds, so one that has been made can seem unstable, most of all where that element is among its competing phases. In our tests, the formation energies of CoSb, Co₂P, Zr₂Co, HfCo₂, FeGe, FeSi and Cr₃Si lay about 0.1 to 0.2 eV per atom above measured ones, but those of Pt's alloys with Cr or Fe (CrPt₃, FePt, FePt₃ and Fe₃Pt) lay about as far below.", "r²SCAN can give a metal moments that are too large, or that the real one lacks, and can choose the wrong order."], "structure": {"cell": {"a": 7.785, "b": 4.572, "c": 5.207, "beta": 123.77}, "sites": [["Fe", "4a", 0, 0.0996, 0], ["Ni", "4a", 0.172, 0.4046, 0.4979], ["Pt", "4a", 0.3363, 0.0979, 0.9954]], "relaxed_in": "r²SCAN", "before_relaxation": {"source": "a calculated one from the Alexandria database", "space_group": "Cc", "cell": {"a": 7.887, "b": 4.586, "c": 5.191, "beta": 123.39}, "sites": [["Fe", "4a", 0, 0.0912, 0], ["Ni", "4a", 0.1712, 0.411, 0.5007], ["Pt", "4a", 0.3363, 0.0924, 0.9965]]}}, "values": {"formation_energy_eV_per_atom": -0.194, "energy_above_hull_meV_per_atom": 81, "cohesive_energy_eV_per_atom": 5.19, "band_gap_eV": 0.0, "states_at_fermi_level_per_eV_per_atom": 0.68, "unenhanced_sommerfeld_coefficient_mJ_per_K2_per_mol_of_atoms": 1.6, "density_g_per_cm3": 13.35, "volume_Å3_per_atom": 12.84, "magnetic_order": "ferromagnetic", "kind_of_order_is_decided_in_this_method": true, "net_moment_μB_per_formula_unit": 4.16, "formation_energy_with_spin_orbit_eV_per_atom": -0.187, "band_gap_with_spin_orbit_eV": 0.0, "states_at_fermi_level_with_spin_orbit_per_eV_per_atom": 0.72, "dimensions_of_bonding": 3, "is_polar": true, "nearest_neighbours_Å": {"Fe–Ni": 2.55, "Ni–Pt": 2.57}, "neighbours": {"Fe": "5 Ni at 2.55 to 2.67 Å, 5 Pt at 2.59 to 2.63 Å and 2 Fe at 2.76 Å [anticuboctahedron]", "Ni": "5 Fe at 2.55 to 2.67 Å, 5 Pt at 2.57 to 2.63 Å and 2 Ni at 2.75 Å [anticuboctahedron]", "Pt": "5 Ni at 2.57 to 2.63 Å, 5 Fe at 2.59 to 2.63 Å and 2 Pt at 2.75 Å [anticuboctahedron]"}, "lowest_mixture_of_other_formulas": [{"formula": "FeNi2Pt", "space_group": "P4/mmm", "share_of_atoms": 0.667, "formation_energy_eV_per_atom": -0.242, "structure_is_from": "Alexandria"}, {"formula": "FePt", "space_group": "P4/mmm", "share_of_atoms": 0.333, "formation_energy_eV_per_atom": -0.341, "structure_is_from": "the Materials Project"}], "energy_above_that_mixture_meV_per_atom": 81}, "run_times": {"relaxation_and_ground_state": ["The learned potential PET-OMat, first guess at the structure, which DFT may not use (6 atoms): 11 s on 4 vCPUs (Intel Xeon).", "r²SCAN single point, 6 runs (6 atoms): from 12 s (400 k-points, light settings) to 55 s (400 k-points, spin-polarised, light settings) on 4 vCPUs (Intel Xeon), summing to 3.4 min.", "r²SCAN single point, 11 runs (spin-polarised): from 10 s (6 atoms, 400 k-points, light settings) to 68 s (12 atoms, 594 k-points) on 16 vCPUs, summing to 3.8 min.", "r²SCAN relaxation, 4 runs (spin-polarised): from 24 s (12 atoms, 224 k-points, 6 steps) to 62 s (6 atoms, 1,176 k-points, 4 steps) on 16 vCPUs (Intel Xeon), summing to 2.8 min.", "r²SCAN single point with band energies, 2 runs (6 atoms, 1,176 k-points, bands at 409 k-points, spin-polarised): 51 s each on 16 vCPUs (Intel Xeon).", "r²SCAN single point with density of states (6 atoms, 288 k-points, 2,304-point k-mesh for the density of states, spin-polarised): 39 s on 16 vCPUs (Intel Xeon).", "r²SCAN+SOC single point with density of states (6 atoms, 288 k-points, 2,304-point k-mesh for the density of states): 88 s on 16 vCPUs (Intel Xeon).", "Together these used 3.0 vCPU-hours."]}}